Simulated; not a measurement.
{"formula": "BaCu3Se3", "space_group": "Pm-3n", "property": "orbital make-up of the electronic states", "method": {"name": "r²SCAN, with Löwdin's projections of the states", "program": "our DFT code", "known_error": "In our tests on 61 crystals, our DFT code and VASP agreed within 0.05 eV on a centre and 1 point on a share nine times in ten, but another choice of orbitals often changes a share by 10 to 60% of itself, and typically moves a centre by 0.1 eV, or by 0.3 for an early metal's d and 0.7 for a metal's p."}, "notes": ["Our DFT code projects the states on free atoms' orbitals, made orthogonal by Löwdin's method, and our own script averages over energy, so counts and shares are approximate.", "A shell's centre is the mean energy of the middle 80% of its filled states, over all its element's atoms, and its marks are the means around their 10% and 90% points. Its count includes its share of the bonds, so a formally empty shell has one too.", "Energies are from the Fermi level, and states are counted down to −12 eV, or −17 for Ba 5p and Se 4p. A shell may have gaps between its marks, so its centre is a mean and needn't be a level. Weight in a distant band can pull a mark far out, and the centre too.", "Densities of states are of both spins, and are converged to about 5%, except beside narrow peaks and in dips. Those at the Fermi level are averaged over about 0.1 eV, so beside a steep edge they take in its tail.", "The rest of the states lies in shells that aren't named, such as most elements' outer s, or in no orbital, as between the atoms. Most metals' empty p shells aren't projected on, so their neighbours' counts and shares take in part of that weight.", "The empty d shell of Ba is projected on for the shares, and not for the counts.", "The d shell of Ba is wide enough to take in part of the neighbours' states, so its weight at the Fermi level can be too high.", "These states are calculated without spin–orbit coupling, which would split Ba 5p and Se 4p."], "values": {"filled_shells": {"Ba 5p": {"electrons_per_atom": 6.0, "centre_eV": -14.53, "lower_mark_eV": -14.9, "upper_mark_eV": -14.0}, "Cu 3d": {"electrons_per_atom": 9.7, "centre_eV": -2.7, "lower_mark_eV": -4.3, "upper_mark_eV": -1.4}, "Se 4p": {"electrons_per_atom": 5.0, "centre_eV": -3.86, "lower_mark_eV": -6.0, "upper_mark_eV": -0.9}}, "states_at_the_fermi_level_per_eV_per_atom": 0.24, "mean_states_per_eV_per_atom_in_ranges_from_the_fermi_level": {"−1.5 to 0 eV": 0.54, "−0.3 to 0 eV": 0.23, "0 to 0.3 eV": 0.33, "0 to 1.5 eV": 0.095}, "shares_at_the_fermi_level_percent": {"Se 4p": 58, "Cu 3d": 35, "Ba 5d": 1, "the rest": 6}, "states_at_the_fermi_level_per_eV_per_atom_of_its_element": {"Ba 5d": 0.014, "Cu 3d": 0.2, "Se 4p": 0.33}}, "structure": {"cell": {"a": 6.778}, "sites": [["Ba", "2a", 0, 0, 0], ["Cu", "6c", 0.25, 0, 0.5], ["Se", "6d", 0.25, 0.5, 0]], "relaxed_in": "r²SCAN", "starting_structure": "a calculated one from the Alexandria database"}, "ground_state": {"method": "r²SCAN", "program": "our DFT code", "energy_above_hull_meV_per_atom": 16, "magnetic_order": "none"}, "notes_on_the_results": {"notes": ["Within 1.5 eV of the Fermi level the density of states, per eV and atom and averaged over about 0.1 eV, is highest (0.96) at −0.65 eV. Unaveraged, it is under 0.002, as in a gap or a very light band, from about +0.61 to +1.66 eV."]}, "run_times": {"this_property": ["Our DFT code, r²SCAN single point with density of states, 2 runs (14 atoms, 6×6×6 k-mesh, 10×10×10 k-mesh for the density of states): 30 to 36 s each on 16 vCPUs (Intel Xeon).", "Of these, the runs added for the analysis of the shells (methods run: r²SCAN) used 8.0 vCPU-minutes.", "Of these, the runs added for the analysis of the Fermi level (methods run: r²SCAN) used 9.6 vCPU-minutes.", "A calculation may also rest on runs that weren't added for it."]}}